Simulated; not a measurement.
{"material": "amorphous Be₀.₉Si₀.₁O₁.₁ on monolayer WS₂", "family": "amorphous insulators on monolayer channels", "design": {"channel": "WS2", "host": "Be", "guest": "Si", "share": 0.1, "nitrogen": 0}, "what": "one periodic stack of amorphous Be₀.₉Si₀.₁O₁.₁ and monolayer WS₂, with two interfaces", "formula": "Be68W12H8O88S24Si8", "method": "A stack is periodic, with one perfect trigonal prismatic sheet of 12 formula units between the two faces of a film of the insulator. The film was melted and quenched alone by the learned potential PET-MAD, with every mass set to 25 u, and four hydrogens on each face, which extra anions balance (two H₂O in an oxide). Restraints kept it within 21 Å, the anions apart, and each hydrogen on an anion near its face. That potential, with D3's dispersion, laid the sheet on the film and set the stack's height. Then r²SCAN+rVV10 relaxed its atoms for up to about eight steps at Γ, and r²SCAN at one other k-point lined up the sheet and the film's middle by the potentials at their atoms. The insulator's edges are medians over 6 cells of the glass alone, which PET-MAD quenched and r²SCAN relaxed. They are from PBE0 with 1/ε∞ of exact exchange, in one snapshot of PET-MAD's zero-point and 300 K vibrations. The sheet is cut from the 2H crystal, as r²SCAN+rVV10 relaxes that. Its edges are the free sheet's in HSE06, each moved as spin–orbit coupling moves r²SCAN's. The code is our DFT code, but for the crystal, the spin–orbit shifts and the glass's ε∞, which are VASP's.", "check_against_measurements": {"summary": "This method failed its check, against 20 barriers for holes by photoemission on MoS₂ and WS₂ of one or more layers. A change of insulator was 1.31 eV off (root mean square), where 0.5 was allowed and predicting no change gives 1.28. The values were 1.0 eV off, and the worst, one each of TiO₂ and ZnO, 2.5 eV. Three changes of channel on silica were 0.95 eV off, against 0.57. Six conduction edges by internal photoemission were from 0.4 eV too low to 1.4 eV too high. These figures are from before hydrogen was tethered to the anions in the melt. The channel's gap, which the barrier for electrons subtracts, is unchecked, as are the density, the permittivity and the bonds.", "properties": {}}, "caveats": ["The barriers rest on the dipoles of the film's faces, which the potential and the assumed amount of hydrogen set, and the standard errors leave that out. The potential feels no long-range field, and nothing keeps a film unpolarised. So a stack's barriers are for the film's middle, between faces whose own can differ by 2 eV. An insulator that is grown on a sheet may meet it quite differently, and its screening of the sheet's gap isn't included.", "A stack has a gap if r²SCAN gives it over 0.3 eV at its one k-point. The others are averaged in, and the mean is unsound if they are the majority.", "By our own rule, a cell is partly crystallised if its cations' strongest Bragg peak is over half a perfect crystal's. Glassy ones have 0.15 to 0.4 of it, and some lie between.", "The hybrid's gaps of these glasses can miss those of real films by about 2 eV either way. Silica's is 9.9 eV against a measured 8.9 (Afanas'ev and Stesmans, 2000).", "The quick quench leaves defects in some films, such as molecules of water, or silicon with under four anions."], "this_stack": {"electron_barrier_ev": 3.127, "hole_barrier_ev": 3.267, "r2scan_gap_at_one_k_point_ev": 2.429}, "mean_of_all_stacks": {"electron_barrier_ev": 3.267, "hole_barrier_ev": 3.126, "percent_with_a_gap": 100.0}, "partly_crystallised": false, "strongest_bragg_peak_of_the_cations": 0.207, "closest_pair_across_without_hydrogen": {"atoms": "S–O", "angstrom": 2.88}, "hydrogens_on_no_anion": 0, "oxygens_with_two_or_more_hydrogens": 0, "silicons_with_under_four_anions": 0, "quench_ps": 15.0, "structure_from_learned_potential": {"lattice_angstrom": [[10.97, 0.0, 0.0], [-5.485, 9.5, 0.0], [0.0, 0.0, 24.339]], "sites_fractional": [["W", 0.1669, 0.6913, 0.0598], ["S", 0.8334, 0.357, 0.9967], ["S", 0.8347, 0.3589, 0.1246], ["W", 0.3334, 0.0243, 0.0602], ["S", 0.0002, 0.6906, 0.9954], ["S", 0.9995, 0.6924, 0.1232], ["W", 0.1672, 0.1912, 0.0602], ["S", 0.8333, 0.8583, 0.9954], ["S", 0.8337, 0.8582, 0.1241], ["W", 0.3351, 0.5257, 0.0602], ["S", 0.001, 0.1921, 0.9961], ["S", 0.0009, 0.1921, 0.1247], ["W", 0.5006, 0.8582, 0.0601], ["S", 0.1691, 0.5258, 0.9969], ["S", 0.1682, 0.5258, 0.1242], ["W", 0.5006, 0.3577, 0.0602], ["S", 0.1679, 0.0251, 0.9957], ["S", 0.1669, 0.0243, 0.1243], ["W", 0.667, 0.6915, 0.0599], ["S", 0.3341, 0.3581, 0.9959], ["S", 0.3341, 0.3589, 0.1236], ["W", 0.8341, 0.0249, 0.0601], ["S", 0.5008, 0.692, 0.9957], ["S", 0.5008, 0.6931, 0.1242], ["W", 0.6669, 0.1908, 0.0607], ["S", 0.3339, 0.8578, 0.9958], ["S", 0.3326, 0.8571, 0.1237], ["W", 0.8332, 0.5244, 0.06], ["S", 0.5006, 0.1907, 0.9963], ["S", 0.4996, 0.1904, 0.1248], ["W", 0.9999, 0.8585, 0.0595], ["S", 0.6667, 0.5242, 0.9958], ["S", 0.6669, 0.525, 0.1243], ["W", 0.0014, 0.3585, 0.0606], ["S", 0.6673, 0.0251, 0.996], ["S", 0.667, 0.0241, 0.1244], ["O", 0.9441, 0.0197, 0.5842], ["O", 0.5516, 0.6351, 0.5523], ["O", 0.0312, 0.4152, 0.8964], ["Si", 0.0669, 0.3932, 0.8342], ["O", 0.2837, 0.6793, 0.3066], ["Be", 0.3104, 0.1535, 0.4072], ["O", 0.1791, 0.4891, 0.5638], ["Be", 0.2911, 0.1652, 0.6961], ["Be", 0.1892, 0.8368, 0.6943], ["O", 0.3807, 0.7369, 0.8059], ["Be", 0.7756, 0.8651, 0.3425], ["Be", 0.0731, 0.1088, 0.6243], ["O", 0.9398, 0.9214, 0.8042], ["O", 0.4016, 0.9992, 0.7892], ["Be", 0.0255, 0.7015, 0.2659], ["O", 0.351, 0.0896, 0.2674], ["O", 0.9514, 0.4223, 0.6253], ["O", 0.2737, 0.0989, 0.4702], ["Be", 0.497, 0.5113, 0.5955], ["Be", 0.3178, 0.9958, 0.4989], ["O", 0.8687, 0.2537, 0.7043], ["O", 0.0255, 0.4738, 0.3164], ["Be", 0.4636, 0.0436, 0.266], ["O", 0.1394, 0.8281, 0.2992], ["Be", 0.9077, 0.7741, 0.7883], ["O", 0.1055, 0.5438, 0.8008], ["O", 0.2168, 0.118, 0.6394], ["Be", 0.8026, 0.4081, 0.3994], ["Be", 0.3208, 0.2364, 0.5031], ["Be", 0.2554, 0.6518, 0.5717], ["O", 0.5764, 0.5855, 0.4447], ["O", 0.3185, 0.8649, 0.4693], ["Be", 0.321, 0.839, 0.782], ["Be", 0.3986, 0.246, 0.2707], ["O", 0.2359, 0.4391, 0.8256], ["O", 0.5631, 0.4219, 0.6016], ["Be", 0.8316, 0.2403, 0.7669], ["Si", 0.5469, 0.7849, 0.551], ["Be", 0.1761, 0.765, 0.4488], ["Si", 0.2565, 0.3804, 0.3716], ["O", 0.6819, 0.2169, 0.7862], ["O", 0.9621, 0.4481, 0.4186], ["O", 0.8361, 0.5676, 0.389], ["Be", 0.0749, 0.0946, 0.3433], ["O", 0.1246, 0.6702, 0.5781], ["O", 0.8015, 0.7732, 0.629], ["O", 0.2382, 0.9484, 0.5636], ["O", 0.4951, 0.335, 0.493], ["O", 0.5285, 0.3643, 0.3012], ["Be", 0.7919, 0.3169, 0.5991], ["O", 0.459, 0.2433, 0.8165], ["O", 0.4627, 0.9316, 0.2314], ["Be", 0.9376, 0.3408, 0.4684], ["Be", 0.5718, 0.8263, 0.8151], ["Be", 0.4771, 0.4304, 0.4479], ["O", 0.0246, 0.7035, 0.4686], ["Be", 0.6138, 0.3079, 0.7893], ["O", 0.055, 0.8005, 0.653], ["O", 0.6118, 0.9538, 0.7763], ["Be", 0.3019, 0.0483, 0.616], ["O", 0.3331, 0.3284, 0.4156], ["O", 0.0995, 0.6379, 0.2293], ["Be", 0.8351, 0.0514, 0.3035], ["Si", 0.2705, 0.5758, 0.7853], ["O", 0.3575, 0.472, 0.628], ["O", 0.48, 0.1933, 0.3933], ["O", 0.8774, 0.6054, 0.2867], ["Be", 0.877, 0.8616, 0.5615], ["O", 0.7582, 0.3469, 0.3382], ["Be", 0.6027, 0.6882, 0.3942], ["Be", 0.3605, 0.6246, 0.3496], ["Be", 0.4684, 0.0279, 0.6533], ["O", 0.9662, 0.7845, 0.5556], ["Be", 0.7211, 0.1567, 0.4406], ["O", 0.4517, 0.2749, 0.6968], ["O", 0.2973, 0.287, 0.2444], ["O", 0.1788, 0.7686, 0.7493], ["O", 0.9451, 0.667, 0.8122], ["O", 0.9459, 0.2556, 0.8071], ["Be", 0.7252, 0.8752, 0.4667], ["O", 0.929, 0.9876, 0.3218], ["Be", 0.6692, 0.6406, 0.4992], ["O", 0.9805, 0.9773, 0.6981], ["Be", 0.6147, 0.694, 0.7375], ["O", 0.1668, 0.4251, 0.2541], ["O", 0.6874, 0.9354, 0.3177], ["Be", 0.4871, 0.9419, 0.467], ["Be", 0.7928, 0.6192, 0.3375], ["Be", 0.6095, 0.9272, 0.7152], ["O", 0.6738, 0.6569, 0.3353], ["O", 0.709, 0.3054, 0.4479], ["O", 0.3761, 0.4844, 0.3264], ["O", 0.5145, 0.5439, 0.7163], ["O", 0.8073, 0.1716, 0.6088], ["Be", 0.1514, 0.5534, 0.2702], ["O", 0.8591, 0.1826, 0.46], ["Be", 0.7253, 0.1752, 0.6678], ["O", 0.143, 0.6895, 0.3886], ["Be", 0.9538, 0.2798, 0.644], ["O", 0.3145, 0.9472, 0.6657], ["Be", 0.0415, 0.623, 0.7666], ["Be", 0.0518, 0.0157, 0.7565], ["Be", 0.9049, 0.6807, 0.5064], ["Be", 0.0892, 0.5093, 0.3787], ["O", 0.475, 0.139, 0.6091], ["O", 0.4819, 0.55, 0.2423], ["O", 0.2169, 0.0943, 0.7547], ["Be", 0.3796, 0.5229, 0.6888], ["Si", 0.2371, 0.7826, 0.3354], ["O", 0.113, 0.2576, 0.3431], ["Be", 0.8172, 0.0454, 0.5868], ["O", 0.7533, 0.5459, 0.5121], ["O", 0.5806, 0.1307, 0.3103], ["Be", 0.8705, 0.4069, 0.6825], ["Be", 0.693, 0.8189, 0.6403], ["O", 0.6954, 0.9007, 0.867], ["O", 0.4037, 0.7612, 0.5766], ["Si", 0.9192, 0.8192, 0.6759], ["O", 0.6544, 0.7445, 0.7966], ["Be", 0.7839, 0.8753, 0.8227], ["O", 0.3511, 0.9386, 0.3523], ["Be", 0.6078, 0.8926, 0.3749], ["Be", 0.2496, 0.0014, 0.3157], ["Be", 0.9755, 0.6086, 0.4179], ["Be", 0.5364, 0.4199, 0.7247], ["O", 0.7828, 0.8066, 0.5069], ["O", 0.7076, 0.3138, 0.6571], ["Be", 0.0374, 0.327, 0.2959], ["O", 0.202, 0.0775, 0.3579], ["Be", 0.7855, 0.4019, 0.504], ["Be", 0.8082, 0.5534, 0.7429], ["Be", 0.5394, 0.23, 0.4562], ["O", 0.2572, 0.2987, 0.5422], ["Be", 0.5523, 0.2991, 0.6421], ["O", 0.0884, 0.266, 0.6292], ["O", 0.7303, 0.8556, 0.4056], ["Be", 0.3451, 0.1036, 0.787], ["Be", 0.5807, 0.2776, 0.3349], ["O", 0.5891, 0.0201, 0.4109], ["O", 0.6271, 0.8061, 0.6949], ["O", 0.2813, 0.5516, 0.722], ["O", 0.6871, 0.3096, 0.5524], ["Be", 0.5377, 0.5206, 0.301], ["O", 0.5811, 0.8679, 0.4922], ["Be", 0.8863, 0.4812, 0.3128], ["Be", 0.5646, 0.0612, 0.784], ["O", 0.6733, 0.8978, 0.5917], ["Be", 0.499, 0.0615, 0.3701], ["O", 0.4986, 0.0889, 0.4995], ["Si", 0.2184, 0.3751, 0.5886], ["Si", 0.1045, 0.8043, 0.5848], ["Be", 0.3154, 0.438, 0.2571], ["O", 0.6624, 0.4487, 0.762], ["Be", 0.03, 0.4921, 0.5698], ["O", 0.2238, 0.5011, 0.393], ["O", 0.8489, 0.7144, 0.7291], ["Be", 0.7448, 0.2114, 0.3094], ["O", 0.5926, 0.0331, 0.6805], ["O", 0.8743, 0.2037, 0.2899], ["O", 0.4874, 0.7337, 0.3791], ["O", 0.9232, 0.5246, 0.7254], ["Be", 0.6209, 0.4142, 0.5445], ["Be", 0.553, 0.1645, 0.5537], ["O", 0.9337, 0.4248, 0.5195], ["H", 0.211, 0.2146, 0.2292], ["H", 0.5237, 0.5455, 0.2084], ["H", 0.5249, 0.9007, 0.2454], ["H", 0.1828, 0.7114, 0.2116], ["H", 0.9569, 0.6569, 0.8506], ["H", 0.4316, 0.3119, 0.8247], ["H", 0.9479, 0.3418, 0.9137], ["H", 0.7217, 0.9869, 0.886]]}, "structure_after_r2scan": {"lattice_angstrom": [[10.97, 0.0, 0.0], [-5.485, 9.5, 0.0], [0.0, 0.0, 24.339]], "sites_fractional": [["W", 0.156, 0.7312, 0.0604], ["S", 0.8228, 0.3972, 0.996], ["S", 0.8232, 0.3977, 0.1252], ["W", 0.3224, 0.0641, 0.0603], ["S", 0.9889, 0.731, 0.9959], ["S", 0.9889, 0.731, 0.1249], ["W", 0.1561, 0.2307, 0.0603], ["S", 0.8226, 0.8978, 0.9962], ["S", 0.8217, 0.8961, 0.1255], ["W", 0.3233, 0.5648, 0.0591], ["S", 0.9865, 0.2275, 0.9975], ["S", 0.9895, 0.2307, 0.1254], ["W", 0.4885, 0.8974, 0.0605], ["S", 0.1559, 0.5658, 0.996], ["S", 0.1583, 0.5638, 0.1238], ["W", 0.4889, 0.3971, 0.0598], ["S", 0.1555, 0.0638, 0.9959], ["S", 0.1559, 0.0643, 0.125], ["W", 0.6556, 0.7309, 0.0602], ["S", 0.322, 0.3967, 0.995], ["S", 0.3227, 0.3988, 0.1236], ["W", 0.821, 0.0626, 0.0614], ["S", 0.4902, 0.7322, 0.9953], ["S", 0.4884, 0.7306, 0.1247], ["W", 0.6561, 0.2308, 0.0607], ["S", 0.3223, 0.8976, 0.9957], ["S", 0.3218, 0.8977, 0.1247], ["W", 0.8227, 0.5638, 0.0604], ["S", 0.4896, 0.2303, 0.9958], ["S", 0.489, 0.2312, 0.125], ["W", 0.9888, 0.8976, 0.0605], ["S", 0.6563, 0.5644, 0.9957], ["S", 0.6555, 0.5636, 0.1243], ["W", 0.9896, 0.3976, 0.0606], ["S", 0.6559, 0.064, 0.9963], ["S", 0.6543, 0.0634, 0.1255], ["O", 0.9479, 0.0116, 0.584], ["O", 0.5547, 0.6273, 0.553], ["O", 0.0775, 0.3983, 0.8965], ["Si", 0.0855, 0.3821, 0.8311], ["O", 0.2833, 0.6735, 0.3072], ["Be", 0.3126, 0.1466, 0.4066], ["O", 0.1838, 0.4834, 0.5628], ["Be", 0.2916, 0.1552, 0.6969], ["Be", 0.1916, 0.8271, 0.6951], ["O", 0.3867, 0.7303, 0.8041], ["Be", 0.7998, 0.8975, 0.3483], ["Be", 0.0809, 0.1054, 0.6206], ["O", 0.943, 0.9088, 0.8067], ["O", 0.4072, 0.9922, 0.7898], ["Be", 0.0213, 0.6954, 0.2669], ["O", 0.3446, 0.0753, 0.2658], ["O", 0.9549, 0.4141, 0.6251], ["O", 0.2764, 0.0905, 0.4698], ["Be", 0.5003, 0.5026, 0.5955], ["Be", 0.3196, 0.9872, 0.4987], ["O", 0.8726, 0.2439, 0.7041], ["O", 0.0274, 0.4685, 0.3162], ["Be", 0.4564, 0.0283, 0.2658], ["O", 0.1337, 0.82, 0.3019], ["Be", 0.9123, 0.7619, 0.7902], ["O", 0.1142, 0.5344, 0.8015], ["O", 0.2182, 0.108, 0.6398], ["Be", 0.8023, 0.3983, 0.3989], ["Be", 0.3236, 0.229, 0.5019], ["Be", 0.2586, 0.6455, 0.5721], ["O", 0.5781, 0.5802, 0.4453], ["O", 0.3196, 0.8543, 0.4702], ["Be", 0.325, 0.832, 0.7824], ["Be", 0.3909, 0.2314, 0.2679], ["O", 0.2509, 0.4289, 0.8141], ["O", 0.5666, 0.4133, 0.6023], ["Be", 0.8374, 0.2328, 0.767], ["Si", 0.5492, 0.7766, 0.5515], ["Be", 0.1767, 0.7545, 0.4497], ["Si", 0.2574, 0.3765, 0.3729], ["O", 0.6877, 0.2105, 0.7867], ["O", 0.9625, 0.4373, 0.4181], ["O", 0.8356, 0.5577, 0.3903], ["Be", 0.0841, 0.1003, 0.3416], ["O", 0.1273, 0.6621, 0.5789], ["O", 0.8045, 0.7636, 0.6308], ["O", 0.2399, 0.9398, 0.5641], ["O", 0.4976, 0.3276, 0.4927], ["O", 0.5205, 0.3468, 0.2986], ["Be", 0.7946, 0.3085, 0.5991], ["O", 0.4632, 0.2364, 0.8167], ["O", 0.4433, 0.9071, 0.2329], ["Be", 0.9387, 0.331, 0.4679], ["Be", 0.5778, 0.8201, 0.815], ["Be", 0.4795, 0.4248, 0.4481], ["O", 0.0255, 0.694, 0.4699], ["Be", 0.6181, 0.3005, 0.79], ["O", 0.058, 0.7928, 0.6539], ["O", 0.619, 0.9482, 0.7761], ["Be", 0.304, 0.0392, 0.6165], ["O", 0.3345, 0.3232, 0.4164], ["O", 0.1018, 0.6402, 0.23], ["Be", 0.8419, 0.0546, 0.2982], ["Si", 0.2779, 0.5722, 0.7804], ["O", 0.3609, 0.4641, 0.6272], ["O", 0.4815, 0.186, 0.393], ["O", 0.874, 0.5939, 0.2873], ["Be", 0.8812, 0.8542, 0.5612], ["O", 0.7568, 0.3369, 0.3375], ["Be", 0.6066, 0.676, 0.3908], ["Be", 0.3633, 0.6191, 0.3487], ["Be", 0.4704, 0.0168, 0.6532], ["O", 0.9674, 0.7743, 0.5569], ["Be", 0.7211, 0.147, 0.4409], ["O", 0.4528, 0.2648, 0.6972], ["O", 0.2901, 0.2754, 0.2426], ["O", 0.1816, 0.7597, 0.7505], ["O", 0.9523, 0.6573, 0.8149], ["O", 0.9533, 0.2484, 0.8068], ["Be", 0.7269, 0.8638, 0.4668], ["O", 0.94, 0.9959, 0.3185], ["Be", 0.6716, 0.632, 0.4991], ["O", 0.9804, 0.9654, 0.7014], ["Be", 0.6134, 0.6828, 0.7383], ["O", 0.1665, 0.4222, 0.2517], ["O", 0.6994, 0.9441, 0.3204], ["Be", 0.4882, 0.9318, 0.4672], ["Be", 0.7857, 0.6026, 0.3385], ["Be", 0.6128, 0.9181, 0.7152], ["O", 0.658, 0.6222, 0.3369], ["O", 0.7102, 0.2958, 0.448], ["O", 0.3719, 0.4744, 0.3258], ["O", 0.5093, 0.5319, 0.7184], ["O", 0.8104, 0.1632, 0.6084], ["Be", 0.1532, 0.5513, 0.2691], ["O", 0.8585, 0.1718, 0.4606], ["Be", 0.7283, 0.1661, 0.6679], ["O", 0.1425, 0.6813, 0.3895], ["Be", 0.9572, 0.2711, 0.643], ["O", 0.3171, 0.9381, 0.6665], ["Be", 0.045, 0.6128, 0.7689], ["Be", 0.0539, 0.0055, 0.7589], ["Be", 0.9056, 0.6726, 0.5071], ["Be", 0.0912, 0.5026, 0.3789], ["O", 0.4773, 0.1294, 0.6094], ["O", 0.4783, 0.5402, 0.2419], ["O", 0.2196, 0.0843, 0.7557], ["Be", 0.3816, 0.5188, 0.6872], ["Si", 0.2347, 0.7753, 0.3363], ["O", 0.1131, 0.257, 0.3439], ["Be", 0.8204, 0.0371, 0.5863], ["O", 0.7549, 0.5371, 0.5127], ["O", 0.5774, 0.12, 0.3086], ["Be", 0.8755, 0.3974, 0.6832], ["Be", 0.6956, 0.8088, 0.6407], ["O", 0.6976, 0.8931, 0.8672], ["O", 0.4073, 0.7547, 0.5778], ["Si", 0.9218, 0.8101, 0.6778], ["O", 0.6574, 0.7359, 0.7967], ["Be", 0.7871, 0.8641, 0.8239], ["O", 0.3496, 0.9313, 0.3529], ["Be", 0.6084, 0.886, 0.3746], ["Be", 0.2463, 0.9929, 0.3155], ["Be", 0.975, 0.5994, 0.4187], ["Be", 0.5344, 0.4091, 0.7259], ["O", 0.7876, 0.7977, 0.5067], ["O", 0.7111, 0.3052, 0.6574], ["Be", 0.0378, 0.3262, 0.2936], ["O", 0.2056, 0.0762, 0.357], ["Be", 0.7873, 0.3929, 0.5038], ["Be", 0.8093, 0.5413, 0.7413], ["Be", 0.5414, 0.222, 0.4558], ["O", 0.2606, 0.2901, 0.542], ["Be", 0.5548, 0.2896, 0.6427], ["O", 0.0925, 0.2595, 0.6278], ["O", 0.7378, 0.8479, 0.4056], ["Be", 0.3491, 0.0957, 0.7876], ["Be", 0.5775, 0.2673, 0.3331], ["O", 0.5887, 0.0106, 0.411], ["O", 0.626, 0.7938, 0.6948], ["O", 0.285, 0.5589, 0.7158], ["O", 0.689, 0.3005, 0.5526], ["Be", 0.5315, 0.503, 0.3008], ["O", 0.5836, 0.8582, 0.4923], ["Be", 0.8861, 0.4706, 0.3117], ["Be", 0.5706, 0.0544, 0.7849], ["O", 0.678, 0.8889, 0.5917], ["Be", 0.4987, 0.0532, 0.3697], ["O", 0.5008, 0.0806, 0.4996], ["Si", 0.2227, 0.3694, 0.5875], ["Si", 0.1065, 0.7957, 0.5856], ["Be", 0.3122, 0.4291, 0.2556], ["O", 0.664, 0.4399, 0.7615], ["Be", 0.0334, 0.484, 0.5693], ["O", 0.2276, 0.4987, 0.3945], ["O", 0.854, 0.7028, 0.7306], ["Be", 0.7421, 0.2023, 0.3071], ["O", 0.596, 0.0236, 0.68], ["O", 0.8753, 0.2037, 0.2848], ["O", 0.4935, 0.7278, 0.3769], ["O", 0.9263, 0.5123, 0.7274], ["Be", 0.6227, 0.4054, 0.5448], ["Be", 0.5552, 0.1551, 0.5539], ["O", 0.9354, 0.4155, 0.5194], ["H", 0.203, 0.2046, 0.2269], ["H", 0.5219, 0.5375, 0.2082], ["H", 0.5015, 0.8699, 0.2456], ["H", 0.1888, 0.7194, 0.2164], ["H", 0.9718, 0.6566, 0.8533], ["H", 0.4356, 0.3051, 0.8251], ["H", 0.001, 0.321, 0.9157], ["H", 0.7263, 0.9837, 0.8829]]}, "definitions": "The barrier for holes is the channel's valence edge less the insulator's, and that for electrons is the insulator's conduction edge less the channel's. By our own rule, the glass's valence edge passes over one filled level for every 20 anions, which in oxides usually puts it 0.2 to 0.7 eV under the highest, and with nitrogen can put it further. Its conduction edge passes over up to as many empty levels that are spread over fewer than ten atoms.", "run_times": ["r²SCAN and HSE06 on the channel in our DFT code, 2 runs (3 to 12 atoms): 22 to 28 s each on 16 vCPUs (AMD EPYC, Intel Xeon).", "melt, quench and vibrations of the glass with PET-MAD, 6 runs (145 atoms): 2,583 to 5,007 s each on 4 vCPUs (AMD EPYC).", "r²SCAN relaxation of the glass in our DFT code, 6 runs (145 atoms): 66 to 202 s each on 16 vCPUs (AMD EPYC).", "levels of the glass in our DFT code, once with HSE06 and twice with dielectric-dependent PBE0, 6 runs (145 atoms): 202 to 421 s each on 16 vCPUs (AMD EPYC, Intel Xeon).", "melt and quench of the film with PET-MAD, 16 runs (172 atoms): 2,074 to 4,682 s each on 4 vCPUs (AMD EPYC).", "relaxation of the sheet on the film with PET-MAD and D3, 16 runs (208 atoms): 339 to 946 s each on 4 vCPUs (AMD EPYC).", "r²SCAN+rVV10 relaxation of the stack in our DFT code, 16 runs (208 atoms): 47 to 109 s each on 16 vCPUs (AMD EPYC, Intel Xeon)."]}